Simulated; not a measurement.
{"formula": "Li4Y3SbS8", "space_group": "R-3m", "property": "relaxed structure and formation energy", "method": {"name": "r²SCAN", "program": "dft", "known_error": "On compounds other than oxides and halides in our tests, it missed measured formation enthalpies by 0.06 eV per atom and volumes by 1.6% on average. Its competing phases and elements may have used any of our builds. Put on one zero, their energies agreed within 0.13 meV per atom in nine of ten, but about one magnetic run in fifty ended in another state."}, "notes": ["A learned potential took the relaxation's first steps, and DFT finished it. No distortion of lower symmetry was looked for, except any that an order of spins or orbitals brings, so the crystal may be unstable against one.", "The values with spin–orbit coupling rest on a further run, with no atom moved. All the others leave it out.", "The hull is built from a list of measured and predicted phases of these elements, in the same method. Most of those were relaxed by a learned potential and then loosely by DFT, which in a few left the potential's cell as it was.", "In our tests the cohesive energies of 22 transition metals missed by 0.4 eV per atom on average, and a compound carries its elements' errors in proportion.", "A label such as Li1 counts that element's sites, in the structure's order.", "Our list of phases has no other structure of this formula, so none was compared.", "The gap in r²SCAN is typically 20 to 30% too narrow, by our tests."], "caution": "Some of these results are doubtful; see the notes after them.", "structure": {"cell": {"a": 7.823, "c": 18.525}, "sites": [["Li", "3a", 0, 0, 0], ["Li", "9e", 0.5, 0, 0], ["Y", "9d", 0.5, 0, 0.5], ["Sb", "3b", 0, 0, 0.5], ["S", "6c", 0, 0, 0.2498], ["S", "18h", 0.1666, 0.8334, 0.0832]], "relaxed_in": "r²SCAN", "before_relaxation": {"source": "a calculated one from the Alexandria database", "space_group": "R-3m", "cell": {"a": 7.841, "c": 18.563}, "sites": [["Li", "3a", 0, 0, 0], ["Li", "9e", 0.5, 0, 0], ["Y", "9d", 0.5, 0, 0.5], ["Sb", "3b", 0, 0, 0.5], ["S", "6c", 0, 0, 0.2501], ["S", "18h", 0.1666, 0.8334, 0.0827]]}}, "values": {"formation_energy_eV_per_atom": -1.774, "energy_above_hull_meV_per_atom": 14, "cohesive_energy_eV_per_atom": 4.58, "band_gap_eV": 1.89, "density_g_per_cm3": 3.41, "volume_Å3_per_atom": 20.46, "magnetic_order": "none", "formation_energy_with_spin_orbit_eV_per_atom": -1.772, "band_gap_with_spin_orbit_eV": 1.88, "dimensions_of_bonding": 3, "is_polar": false, "nearest_neighbours_Å": {"Li–S": 2.73, "Y–S": 2.73, "Sb–S": 2.74}, "neighbours": {"Li1": "6 S at 2.73 Å [LiS₆ octahedron]", "Li2": "6 S (4 at 2.73 and 2 at 2.74 Å) [LiS₆ octahedron]", "Y": "6 S (2 at 2.73 and 4 at 2.74 Å) [YS₆ octahedron]", "Sb": "6 S at 2.74 Å [SbS₆ octahedron]", "S1": "3 Y at 2.73 Å and 3 Li at 2.74 Å", "S2": "3 Li at 2.73 Å, 2 Y at 2.74 Å and 1 Sb at 2.74 Å"}, "shortest_distances_of_other_pairs_Å": {"Li–Y": 3.83, "Li–Sb": 3.83, "Li–Li": 3.91, "Y–Y": 3.91, "Y–Sb": 3.91}, "lowest_mixture_of_other_formulas": [{"formula": "LiYS2", "space_group": "R-3m", "share_of_atoms": 0.75, "formation_energy_eV_per_atom": -2.123, "structure_is_from": "the Materials Project"}, {"formula": "LiSbS2", "space_group": "Pnma", "share_of_atoms": 0.25, "formation_energy_eV_per_atom": -0.787, "structure_is_from": "our own calculations"}], "energy_above_that_mixture_meV_per_atom": 14}, "notes_on_the_results": {"notes": ["Through its 6 S, Li1 shares edges with 6 Li and 6 Y, and corners with 6 Sb. Through its 6 S, Li2 shares edges with 6 Li, 4 Y and 2 Sb, and corners with 6 Y. Through its 6 S, Y shares edges with 6 Li, 4 Y and 2 Sb, and corners with 6 Li. Through its 6 S, Sb shares edges with 6 Li and 6 Y, and corners with 6 Li.", "The formation energy is relative to bcc Li, hcp Y (ferromagnetic in r²SCAN, unlike the real metal; the moments lower that metal by about 40 meV per Y atom), rhombohedral Sb and orthorhombic S₈.", "No moments survive from a start with parallel spins.", "Whether the band gap is direct is left open, since the calculated cell is nearly 4 copies of a smaller one, whose bands it folds together."]}, "run_times": {"relaxation_and_ground_state": ["The learned potential PET-MAD, first guess at the structure, which DFT may not use (16 atoms): 10 s on 4 vCPUs (AMD EPYC).", "r²SCAN single point, 3 runs (16 atoms): from 8 s (3×3×3 k-mesh, spin-polarised) to 23 s (5×5×5 k-mesh) on 4 vCPUs (Intel Xeon), summing to 40 s.", "r²SCAN relaxation (16 atoms, 3×3×3 k-mesh, 5 steps): 17 s on 4 vCPUs (Intel Xeon).", "r²SCAN single point with band energies, 2 runs (16 atoms, 3×3×3 k-mesh): 17 s (bands at 27 k-points) and 22 s (bands at 40 k-points) on 4 vCPUs (Intel Xeon).", "r²SCAN+SOC single point with band energies (16 atoms, 3×3×3 k-mesh, bands at 9 k-points): 11 s on 16 vCPUs (Intel Xeon).", "Together these used 10 vCPU-minutes."]}}